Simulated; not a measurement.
{"formula": "Rb2Co3S4", "space_group": "Ibam", "property": "refractive index and optical absorption", "method": {"name": "r²SCAN by independent particles, moved to HSE06's gap, without excitons, local fields, phonons or spin–orbit coupling", "program": "dft", "known_error": "We have no test on magnets, and in our tests on 54 other crystals with direct gaps over 1.2 eV, it missed the refractive index measured below the gap by 3% on average."}, "notes": ["HSE06 can open a false gap in a magnetic chalcogenide, pnictide or intermetallic compound of V, Cr, Fe, Co or Ni that is really a metal, or make a real gap far too wide: in one of our tests three times the measured one.", "The onsets share the error of HSE06's gap. In our tests on 44 magnetic insulators of 3d metals, HSE06 missed the measured gap, mostly an edge of absorption, by 0.7 eV on average, and was usually too wide.", "The remaining notes are on the crystal's structure and ground state.", "r²SCAN's large moments can open a gap in a chalcogenide or pnictide of Fe, Co or Ni that is really a metal, as FeSe is, though a real gap may also be over twice as wide.", "r²SCAN can choose the wrong magnetic order, or give one to a crystal that really has none."], "caution": "Some of these results are doubtful; see the notes after them.", "structure": {"cell": {"a": 5.568, "b": 11.051, "c": 13.331}, "sites": [["Rb", "8j", 0.2339, 0.3786, 0], ["Co", "4a", 0, 0, 0.25], ["Co", "8g", 0, 0.2656, 0.25], ["S", "16k", 0.2242, 0.1314, 0.1557]], "relaxed_in": "r²SCAN", "starting_structure": "a calculated one from the Materials Project"}, "values": {"refractive_index_at_long_wavelengths": 2.26, "electronic_permittivity": 5.11, "refractive_index_at_589_nm": 2.47, "refractive_index_at_589_nm_by_polarisation": {"along a": 2.66, "along b": 2.57, "along c": 2.14}, "birefringence_at_long_wavelengths": 0.329, "birefringence_at_589_nm": 0.523, "abbe_number": 5.1, "onset_of_direct_absorption_at_1_per_μm_eV": 2.82, "onset_above_band_gap_eV": 0.21, "onset_of_direct_absorption_at_10_per_μm_eV": 2.82, "direct_absorption_at_589_nm_per_μm": 0, "efficiency_of_an_ideal_solar_cell_0.5_μm_thick_by_direct_absorption_percent": 6.2}, "ground_state": {"method": "r²SCAN", "program": "dft", "energy_above_hull_meV_per_atom": 0, "magnetic_order": "antiferromagnetic"}, "notes_on_the_results": {"notes": ["Every transition is moved up by 1.82 eV, which makes the least direct gap 2.82 eV, as in HSE06. The band gap in HSE06 is 2.61 eV, and without phonons nothing is absorbed between the two.", "The transition across r²SCAN's least direct gap is weak: its Kane energy 2|p|²/m is 0.23 eV, as a mean over polarisations (0.69 along a, 0.00 along b and 0.00 along c). That is summed over the 2 transitions within about 0.03 eV of the lowest. No transition at that point up to 3.0 eV higher has a mean Kane energy of 1 eV. But absorption is strong just above that gap, so the transition across the least direct gap doesn't describe the edge.", "Some polarisation reaches 1 per μm at 2.82 eV, and at 2.97 eV all of them do, a spread of 0.15 eV. By axis, it is first reached at 2.82 eV along a, 2.82 eV along b and 2.97 eV along c.", "Up to 10 eV, the mean ε₂, smoothed, has peaks of 4.7 at 3.1 eV, 4.1 at 4.5 eV and 5.0 at 8.4 eV.", "Sunlight (AM1.5G) offers 5.0 mA/cm² above the band gap of 2.61 eV, of which a film 500 nm thick on a mirror, with no reflection at its front, absorbs 3.0 by direct transitions. With only the radiative loss of a perfect absorber with that gap, a film's efficiency would be 6.2%. That is as uncertain as the absorption near the edge.", "The shift exceeds the gap that it corrects, so the strength of the absorption near the edge is uncertain. Where that absorption is strong, the index is uncertain too, even at long wavelengths. In a magnet one shift for all transitions is crude, and those within an ion's own shell, which colour many such crystals, are missing. Its magnetic order, with its orbitals, has less symmetry than the given structure, and so adds to any difference between polarisations. Domains, or warmth, would average that part out.", "The order of its spins splits polarisations that the given structure makes alike, so the spread of the onsets is unsure, and the birefringence may owe something to that order.", "The remaining notes are on the crystal's structure and ground state.", "Learned potentials relaxed some other structures of this formula and put them higher, and DFT didn't calculate them, so one may still be lower.", "A non-collinear magnetic order, of which none was calculated, is likely to be lower.", "In its magnetic order, a distortion strains the crystal by up to 0.4% and shifts atoms by up to 0.03 Å, which is averaged out in the structure that is given."]}, "run_times": {"this_property": ["HSE06 single point with band energies (36 atoms, 12 k-points, bands at 8 k-points, spin-polarised): 2.5 min on 32 vCPUs (AMD EPYC).", "r²SCAN single point with independent-particle optics, 2 runs (36 atoms, 72 k-points, spin-polarised): 2.7 min (1 k-point for the optics, 112 empty bands) and 1.9 h (212 empty bands) on 16 vCPUs (AMD EPYC).", "Together these used 33 vCPU-hours."]}}